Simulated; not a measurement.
{"formula": "Cs2HfMo3O12", "space_group": "C2/c", "property": "relaxed structure and formation energy", "method": {"name": "r²SCAN", "program": "dft", "known_error": "On oxides and halides in our tests, it missed measured formation enthalpies by 0.07 eV per atom and volumes by 1% on average. Its competing phases and elements may have used any of our builds. Put on one zero, their energies agreed within 0.13 meV per atom in nine of ten, but about one magnetic run in fifty ended in another state."}, "notes": ["A learned potential took the relaxation's first steps, and DFT finished it. No distortion of lower symmetry was looked for, except any that an order of spins or orbitals brings, so the crystal may be unstable against one.", "The values with spin–orbit coupling rest on a further run, with no atom moved. All the others leave it out.", "The hull is built from a list of measured and predicted phases of these elements, in the same method. Most of those were relaxed by a learned potential and then loosely by DFT, which in a few left the potential's cell as it was.", "In our tests the cohesive energies of 22 transition metals missed by 0.4 eV per atom on average, and a compound carries its elements' errors in proportion.", "A label such as Mo1 counts that element's sites, in the structure's order.", "The formation energy is relative to bcc Cs, hcp Hf, bcc Mo and O₂ molecules.", "Our list of phases has no other structure of this formula, so none was compared.", "In a wide-gap oxide of Ti, V, Nb, Ta, Mo or W, the gap in r²SCAN is typically 0 to 15% below the measured edge of absorption, by our tests."], "structure": {"cell": {"a": 19.428, "b": 6.987, "c": 10.799, "beta": 105.46}, "sites": [["Cs", "8f", 0.1665, 0.4666, 0.065], ["Hf", "4a", 0, 0, 0], ["Mo", "4e", 0, 0.613, 0.25], ["Mo", "8f", 0.1306, 0.096, 0.3201], ["O", "8f", 0.0104, 0.2407, 0.8928], ["O", "8f", 0.0741, 0.4689, 0.2693], ["O", "8f", 0.0766, 0.1392, 0.4319], ["O", "8f", 0.0806, 0.0986, 0.1515], ["O", "8f", 0.1657, 0.1306, 0.8532], ["O", "8f", 0.2032, 0.2474, 0.3469]], "relaxed_in": "r²SCAN", "before_relaxation": {"source": "a calculated one from the Open Quantum Materials Database", "space_group": "C2/c", "cell": {"a": 18.986, "b": 6.848, "c": 10.771, "beta": 105.42}, "sites": [["Cs", "8f", 0.1652, 0.4631, 0.0634], ["Hf", "4a", 0, 0, 0], ["Mo", "4e", 0, 0.6053, 0.25], ["Mo", "8f", 0.1349, 0.096, 0.3208], ["O", "8f", 0.0102, 0.248, 0.8954], ["O", "8f", 0.077, 0.4571, 0.2708], ["O", "8f", 0.0795, 0.1396, 0.435], ["O", "8f", 0.0829, 0.0976, 0.1505], ["O", "8f", 0.1707, 0.1394, 0.8536], ["O", "8f", 0.2106, 0.2507, 0.3472]]}}, "values": {"formation_energy_eV_per_atom": -2.493, "energy_above_hull_meV_per_atom": 0, "cohesive_energy_eV_per_atom": 5.75, "band_gap_eV": 4.22, "gap_is_direct": false, "least_direct_gap_eV": 4.26, "density_g_per_cm3": 4.34, "volume_Å3_per_atom": 19.62, "magnetic_order": "none", "formation_energy_with_spin_orbit_eV_per_atom": -2.491, "band_gap_with_spin_orbit_eV": 4.21, "least_direct_gap_with_spin_orbit_eV": 4.25, "dimensions_of_bonding": 3, "is_polar": false, "nearest_neighbours_Å": {"Mo–O": 1.72, "Hf–O": 2.06, "Cs–O": 3.14}, "neighbours": {"Cs": "10 O at 3.14 to 3.48 Å [2 more O at 4.13 to 4.20 Å]", "Hf": "6 O (2 at 2.06, 2 at 2.07 and 2 at 2.08 Å) [HfO₆ octahedron]", "Mo1 and Mo2": "4 O at 1.72 to 1.82 Å [MoO₄ tetrahedron, angles 106 to 114°]", "O1, O3 and O4": "1 Mo at 1.82 Å, 1 Hf at 2.06 to 2.08 Å (Mo–O–Hf 139 to 157°) and 1 Cs at 3.33 to 3.48 Å", "O2 and O5": "1 Mo at 1.72 Å and 2 Cs at 3.19 to 3.28 Å", "O6": "1 Mo at 1.73 Å and 3 Cs (1 at 3.14 and 2 at 3.31 Å)"}, "shortest_distances_of_other_pairs_Å": {"Hf–Mo": 3.65, "Cs–Mo": 3.91}, "lowest_mixture_of_other_formulas": [{"formula": "Cs2Mo3O10", "space_group": "C2/c", "share_of_atoms": 0.833, "formation_energy_eV_per_atom": -2.223, "structure_is_from": "the Materials Project"}, {"formula": "HfO2", "space_group": "P2_1/c", "share_of_atoms": 0.167, "formation_energy_eV_per_atom": -3.802, "structure_is_from": "the Materials Project"}], "energy_above_that_mixture_meV_per_atom": -6}, "measured": ["Measured on Cs2HfMo3O12 (Cc): volume 19.41 Å³/atom (diffraction)."], "notes_on_the_results": {"notes": ["Through its 6 O, Hf shares corners with 6 Mo. Through its 4 O, each Mo shares corners with 2 Hf. That count leaves out Cs.", "The relaxed crystal is itself among the listed phases, and the Materials Project or the COD lists a sample in its space group.", "No moments survive from a start with parallel spins.", "The band gap is indirect, from the zone-boundary point k = (0.5, 0.5, −0.5) to the zone-boundary point k = (1, 0, 0). The least direct gap lies at the zone-boundary point k = (1, 0, 0). Here k is in the reciprocal axes of the conventional cell."]}, "run_times": {"relaxation_and_ground_state": ["The learned potential PET-MAD, first guess at the structure, which DFT may not use (36 atoms): 20 s on 4 vCPUs (Intel Xeon).", "r²SCAN single point, 2 runs (36 atoms): 15 s (16 k-points, spin-polarised) and 18 s (72 k-points) on 16 vCPUs (AMD EPYC).", "r²SCAN single point (36 atoms, 9 k-points): 14 s on 4 vCPUs (AMD EPYC).", "r²SCAN relaxation (36 atoms, 16 k-points, 5 steps): 17 s on 16 vCPUs (AMD EPYC).", "r²SCAN single point with band energies, 2 runs (36 atoms, 16 k-points): 19 s (bands at 36 k-points) and 21 s (bands at 52 k-points) on 16 vCPUs (AMD EPYC).", "r²SCAN+SOC single point with band energies (36 atoms, 9 k-points, bands at 10 k-points): 21 s on 16 vCPUs (AMD EPYC).", "Together these used 32 vCPU-minutes."]}}